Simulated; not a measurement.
{"material": "amorphous SiO₂/largely crystalline HfO₂ with an oxide layer of 75% Ta and 25% Gd", "family": "dipole layers between amorphous silica and largely crystalline hafnia", "design": {"dopant": "Gd", "codopant": "Ta", "share": 75}, "added_cations_1e14_per_cm2": {"Gd": 1.81, "Ta": 5.44}, "method": "Learned potentials made this structure. NEP89 quenched the two films, and PET-MAD relaxed them, and then, with every mass set to 25 u, melted the middle of the stack at 5000 K, held it at 3200 K for 4.5 ps, cooled it to 1400 K in 9 ps and then to 100 K, and relaxed it. r²SCAN in VASP at 420 eV (PAW, Γ point, dipole correction) then relaxed it for up to 12 steps, towards 0.12 eV/Å. Atoms tagged 0 stayed where the potentials put them, and those tagged 2 moved as one body. A threshold shift is the vacuum step of a blank, which is the same stack with a layer of HfO₂, less this stack's. The learned potential is poor for open 4f shells, so it melted Y in place of Gd, and only the DFT relaxation tells the two apart. There Gd is trivalent, with its 4f electrons held in the core, so their levels are left out of the gap. Our DFT code has no PAW file of Eu, Gd or Yb with 4f in the core, so VASP calculated these cells. The undoped ones are our DFT code's.", "check_against_measurements": "This method missed its check: for six elements, differences between mean shifts were 0.32 V off, where 0.25 was allowed and predicting no change gives 0.44. That supports a large change's direction, and not its size. The other quantities are unchecked. Measured with Gd alone, in other stacks: about −0.35 V from a cap of unknown dose, though +0.11 V without the gate's silicon overlayer (Caraveo-Frescas et al., Applied Physics Letters, 2012).", "limits": "There is no silicon channel, gate metal or fixed charge, and the layer was put at the interface by hand. The potentials have no explicit long-range electrostatics. PET-MAD's energies favour large dipoles more than r²SCAN's do, so it probably exaggerates differences between layers. The slab's free faces can set its gap. The melt's height is fixed by an assumed volume for each oxide, which the added thickness mostly repeats.", "note": "This is one small glass. Its step scatters from glass to glass by 0.6 to 1.2 V, depending on the layer, so only the mean of many is a prediction. A state's shares are of its weight inside VASP's PAW spheres, and another division would give other shares.", "zero_of_the_shifts": "The blank only adds HfO₂ to HfO₂, which should shift nothing, yet its vacuum step lies 0.26 ± 0.05 V from that of the stack with no layer, for an unknown cause. So the zero of these shifts is unsure by about that much, and those from the blank were mostly more negative than the measured ones. This layer's mean shift is negative from the blank and positive from the stack with no layer, so the calculation doesn't show which way it moves a threshold.", "threshold_shift_of_all_cells_V": {"mean": -0.2, "standard_error": 0.069, "cells": 125, "mean_from_the_stack_with_no_layer": 0.067}, "r2SCAN": {"vacuum_step_hafnia_less_silica_eV": -2.175, "slab_gap_eV": 3.985, "highest_filled_state_shares": {"O": 0.96, "Si": 0.0, "Hf": 0.0, "Ta": 0.02, "Gd": 0.02}, "lowest_empty_state_shares": {"O": 0.11, "Si": 0.0, "Hf": 0.1, "Ta": 0.75, "Gd": 0.03}, "threshold_shift_V": 1.428, "largest_force_left_eV_per_angstrom": 0.335, "dopants": {"Gd": {"effective_coordination_number": 5.71, "oxygen_bond_angstrom": 2.307, "share_of_its_oxygens_on_Si": 0.25, "share_of_its_oxygens_on_Hf": 0.25}, "Ta": {"effective_coordination_number": 4.85, "oxygen_bond_angstrom": 1.941, "share_of_its_oxygens_on_Si": 0.21, "share_of_its_oxygens_on_Hf": 0.42}}, "Si_O_Si_bridges": 44, "oxygens_on_one_Si": 8, "O_O_bonds": 0}, "structure_from_the_learned_potentials": {"cell_angstrom": [10.5, 10.5, 29.0], "elements": "O Si Si O Si Si O O O O O O O O Si Si O Si O O Si O Si O O O O O O O O O Si Si Si Si O Si O O O O O O O O O Si Si Si O O Si O Si Si Si O O Si O Si O O O O O O O O Si O O O O Hf O Hf Hf O O Hf O O Hf O O O O O O O O O Hf O O O O Hf Hf O Hf Hf Hf O O Hf O Hf O O Hf Hf Hf O Hf O Hf Hf O Hf O O O O O O O O O O O O Hf O O Hf O O Hf Hf O O Ta Ta O O Ta O O O O O O O O Ta Ta O O O Gd O O O O Ta O Gd", "tags": "00111101010010011110101010000111100000111001111110000100010111100000100121211221211121122222111212121221122221222221121211111112212111122221121211111111111111111111111111", "positions_angstrom": [[3.792, 8.636, 7.489], [7.759, 6.128, 5.756], [9.857, 1.162, 9.307], [6.634, 9.356, 12.162], [0.346, 8.62, 8.869], [2.492, 9.299, 10.886], [2.529, 9.743, 5.56], [4.074, 5.261, 9.721], [0.84, 8.974, 7.363], [9.808, 7.374, 8.798], [9.82, 1.981, 7.892], [0.315, 0.647, 5.872], [1.657, 8.323, 9.836], [5.934, 2.507, 5.466], [5.158, 8.145, 8.23], [2.714, 1.393, 13.506], [8.253, 3.585, 11.566], [3.163, 1.206, 8.864], [4.224, 0.826, 13.649], [5.305, 6.587, 7.848], [1.718, 2.523, 10.846], [7.894, 6.068, 7.367], [4.8, 5.294, 11.186], [7.062, 10.428, 5.42], [6.355, 2.594, 9.883], [6.581, 5.103, 5.308], [7.075, 1.338, 7.618], [5.059, 8.904, 5.182], [7.426, 7.683, 5.347], [5.393, 8.166, 9.825], [1.478, 9.29, 12.143], [3.993, 9.169, 11.602], [7.959, 5.14, 11.149], [0.003, 4.905, 5.895], [1.467, 10.311, 6.645], [2.9, 5.617, 5.689], [6.392, 8.9, 7.488], [5.436, 4.038, 5.773], [4.156, 4.059, 12.078], [4.507, 6.525, 12.259], [5.916, 0.095, 9.983], [0.161, 3.307, 5.742], [8.515, 2.015, 5.569], [6.356, 5.228, 10.888], [2.208, 1.474, 11.984], [8.466, 1.267, 10.109], [2.798, 2.587, 9.636], [7.541, 2.291, 10.963], [6.07, 1.315, 8.906], [7.073, 1.446, 5.999], [10.377, 5.223, 7.494], [4.625, 1.343, 8.197], [3.629, 8.592, 5.853], [8.707, 5.186, 9.698], [6.535, 8.962, 5.849], [9.963, 1.967, 6.272], [4.356, 5.309, 8.113], [1.593, 3.938, 11.637], [9.2, 5.596, 5.174], [2.702, 4.161, 12.804], [2.901, 0.035, 9.923], [5.509, 9.351, 10.958], [10.178, 10.069, 9.304], [1.372, 5.433, 5.221], [4.016, 4.548, 5.102], [2.956, 5.472, 7.314], [5.168, 4.098, 7.388], [2.117, 0.875, 7.718], [0.346, 2.0, 10.258], [3.246, 7.139, 5.281], [9.157, 5.873, 8.347], [1.931, 0.269, 14.39], [4.168, 7.4, 23.898], [2.122, 8.861, 18.154], [0.67, 10.214, 23.853], [3.817, 9.764, 14.828], [4.268, 9.049, 20.213], [0.67, 3.594, 22.363], [4.17, 8.846, 22.376], [7.839, 6.395, 19.385], [5.922, 5.009, 21.882], [9.49, 5.283, 19.8], [8.394, 7.428, 16.165], [4.13, 6.251, 19.634], [4.169, 3.593, 22.365], [10.053, 4.48, 14.765], [0.683, 9.474, 20.305], [5.922, 10.259, 21.892], [0.669, 4.96, 23.838], [7.667, 10.214, 23.853], [7.672, 4.961, 23.838], [2.42, 5.008, 21.882], [9.431, 9.778, 13.389], [6.579, 9.635, 17.832], [2.596, 10.101, 19.734], [7.667, 2.156, 23.894], [0.716, 3.792, 20.221], [7.667, 7.401, 23.897], [2.199, 1.372, 18.647], [5.918, 6.256, 23.468], [5.933, 5.422, 19.6], [4.167, 2.154, 23.896], [0.67, 8.848, 22.378], [7.526, 7.815, 17.792], [6.088, 0.966, 16.478], [2.42, 2.479, 22.081], [9.42, 7.733, 22.087], [7.669, 8.847, 22.377], [9.418, 10.26, 21.897], [7.902, 2.44, 18.845], [5.918, 7.733, 22.085], [2.419, 10.26, 21.894], [9.418, 6.254, 23.468], [9.418, 1.012, 23.477], [2.419, 6.256, 23.468], [0.468, 9.117, 15.852], [0.693, 2.694, 18.428], [0.669, 2.156, 23.893], [5.94, 10.323, 19.759], [5.919, 1.008, 23.475], [9.485, 8.619, 18.342], [9.288, 10.079, 19.835], [9.392, 3.92, 18.329], [9.778, 1.325, 18.894], [4.19, 0.993, 20.002], [2.551, 2.981, 13.99], [5.972, 5.744, 14.524], [9.418, 2.481, 22.083], [4.173, 10.212, 23.85], [5.102, 8.223, 14.647], [4.17, 4.96, 23.839], [7.606, 3.918, 20.231], [2.425, 3.987, 18.092], [0.679, 6.331, 19.497], [2.426, 5.286, 19.765], [9.42, 5.008, 21.881], [5.917, 2.48, 22.082], [7.668, 3.595, 22.364], [2.42, 7.734, 22.086], [4.022, 3.744, 20.249], [4.064, 2.519, 18.723], [2.419, 1.011, 23.476], [7.581, 8.97, 20.239], [0.669, 7.4, 23.897], [0.696, 8.903, 13.874], [4.233, 6.653, 14.158], [5.652, 4.009, 18.236], [10.484, 7.276, 13.855], [0.618, 8.113, 17.378], [6.792, 10.456, 14.879], [7.649, 4.327, 15.774], [8.78, 1.78, 14.236], [7.056, 1.466, 12.258], [2.626, 8.104, 14.403], [5.312, 2.857, 16.068], [0.98, 6.417, 16.766], [0.384, 2.727, 16.427], [5.759, 4.751, 16.238], [9.121, 2.986, 15.545], [3.924, 5.444, 15.813], [2.493, 5.48, 13.697], [5.946, 1.565, 18.459], [8.586, 6.14, 14.399], [4.281, 0.145, 16.513], [6.125, 6.293, 17.511], [8.389, 6.139, 12.276], [7.676, 0.962, 20.143], [7.726, 0.059, 13.301], [7.988, 1.93, 16.854], [1.655, 4.672, 15.706]]}, "structure_after_r2SCAN": {"cell_angstrom": [10.5, 10.5, 29.0], "elements": "O Si Si O Si Si O O O O O O O O Si Si O Si O O Si O Si O O O O O O O O O Si Si Si Si O Si O O O O O O O O O Si Si Si O O Si O Si Si Si O O Si O Si O O O O O O O O Si O O O O Hf O Hf Hf O O Hf O O Hf O O O O O O O O O Hf O O O O Hf Hf O Hf Hf Hf O O Hf O Hf O O Hf Hf Hf O Hf O Hf Hf O Hf O O O O O O O O O O O O Hf O O Hf O O Hf Hf O O Ta Ta O O Ta O O O O O O O O Ta Ta O O O Gd O O O O Ta O Gd", "tags": "00111101010010011110101010000111100000111001111110000100010111100000100121211221211121122222111212121221122221222221121211111112212111122221121211111111111111111111111111", "positions_angstrom": [[3.792, 8.636, 7.489], [7.759, 6.128, 5.756], [9.842, 1.16, 9.308], [6.611, 9.34, 12.142], [0.324, 8.621, 8.862], [2.483, 9.319, 10.86], [2.529, 9.743, 5.56], [4.03, 5.279, 9.71], [0.84, 8.974, 7.363], [9.792, 7.37, 8.809], [9.82, 1.981, 7.892], [0.315, 0.647, 5.872], [1.637, 8.342, 9.826], [5.934, 2.507, 5.466], [5.158, 8.145, 8.23], [2.707, 1.406, 13.507], [8.177, 3.618, 11.59], [3.164, 1.22, 8.848], [4.188, 0.79, 13.778], [5.305, 6.587, 7.848], [1.733, 2.511, 10.822], [7.894, 6.068, 7.367], [4.781, 5.337, 11.152], [7.062, 10.428, 5.42], [6.335, 2.611, 9.859], [6.581, 5.103, 5.308], [7.075, 1.338, 7.618], [5.059, 8.904, 5.182], [7.426, 7.683, 5.347], [5.383, 8.169, 9.821], [1.453, 9.351, 12.105], [3.976, 9.19, 11.585], [7.922, 5.157, 11.093], [0.003, 4.905, 5.895], [1.467, 10.311, 6.645], [2.9, 5.617, 5.689], [6.392, 8.9, 7.488], [5.436, 4.038, 5.773], [4.171, 4.094, 12.06], [4.475, 6.58, 12.202], [5.927, 0.096, 9.969], [0.161, 3.307, 5.742], [8.515, 2.015, 5.569], [6.326, 5.256, 10.82], [2.315, 1.493, 11.955], [8.465, 1.311, 10.135], [2.794, 2.609, 9.602], [7.496, 2.316, 10.962], [6.067, 1.32, 8.896], [7.073, 1.446, 5.999], [10.377, 5.223, 7.494], [4.625, 1.343, 8.197], [3.629, 8.592, 5.853], [8.708, 5.138, 9.672], [6.535, 8.962, 5.849], [9.963, 1.967, 6.272], [4.356, 5.309, 8.113], [1.583, 3.925, 11.608], [9.2, 5.596, 5.174], [2.704, 4.176, 12.751], [2.91, 0.049, 9.906], [5.492, 9.357, 10.94], [10.126, 10.06, 9.288], [1.372, 5.433, 5.221], [4.016, 4.548, 5.102], [2.956, 5.472, 7.314], [5.168, 4.098, 7.388], [2.117, 0.875, 7.718], [0.368, 1.933, 10.275], [3.246, 7.139, 5.281], [9.157, 5.873, 8.347], [1.839, 0.326, 14.368], [4.046, 7.423, 23.7], [2.066, 8.858, 17.976], [0.548, 10.237, 23.655], [3.647, 9.775, 14.959], [4.16, 9.074, 20.038], [0.548, 3.617, 22.165], [4.048, 8.869, 22.178], [7.77, 6.412, 19.244], [5.8, 5.032, 21.683], [9.398, 5.297, 19.616], [8.312, 7.49, 16.084], [4.026, 6.239, 19.488], [4.047, 3.616, 22.167], [9.981, 4.484, 14.611], [0.574, 9.483, 20.115], [5.8, 10.282, 21.693], [0.547, 4.982, 23.64], [7.545, 10.236, 23.654], [7.55, 4.983, 23.64], [2.298, 5.031, 21.684], [9.385, 9.794, 13.327], [6.497, 9.695, 17.696], [2.492, 10.107, 19.544], [7.545, 2.179, 23.696], [0.598, 3.81, 20.047], [7.545, 7.423, 23.698], [2.071, 1.374, 18.514], [5.796, 6.278, 23.27], [5.842, 5.448, 19.421], [4.045, 2.177, 23.698], [0.548, 8.87, 22.18], [7.426, 7.872, 17.688], [6.004, 1.027, 16.346], [2.298, 2.502, 21.883], [9.298, 7.756, 21.888], [7.547, 8.87, 22.179], [9.296, 10.282, 21.698], [7.828, 2.439, 18.7], [5.796, 7.756, 21.887], [2.297, 10.283, 21.696], [9.297, 6.277, 23.27], [9.296, 1.035, 23.279], [2.297, 6.278, 23.27], [0.356, 9.137, 15.777], [0.595, 2.7, 18.276], [0.547, 2.179, 23.695], [5.827, 10.366, 19.578], [5.797, 1.031, 23.277], [9.364, 8.648, 18.221], [9.176, 10.103, 19.667], [9.297, 3.925, 18.156], [9.682, 1.346, 18.765], [4.084, 0.996, 19.8], [2.558, 3.008, 13.953], [5.906, 5.843, 14.441], [9.296, 2.504, 21.884], [4.051, 10.235, 23.652], [4.97, 8.327, 14.69], [4.048, 4.982, 23.64], [7.479, 3.934, 20.038], [2.308, 3.984, 17.916], [0.583, 6.338, 19.319], [2.337, 5.276, 19.588], [9.298, 5.031, 21.682], [5.795, 2.503, 21.884], [7.546, 3.618, 22.166], [2.298, 7.757, 21.888], [3.851, 3.716, 20.07], [3.944, 2.51, 18.53], [2.297, 1.033, 23.278], [7.463, 8.988, 20.059], [0.547, 7.423, 23.699], [0.622, 8.928, 13.796], [4.154, 6.733, 14.098], [5.449, 4.067, 18.071], [10.438, 7.287, 13.752], [0.504, 8.106, 17.288], [6.763, 10.459, 14.845], [7.574, 4.353, 15.661], [8.72, 1.786, 14.128], [6.947, 1.477, 12.224], [2.52, 8.131, 14.382], [5.25, 2.895, 15.903], [0.83, 6.422, 16.63], [0.297, 2.725, 16.299], [5.676, 4.785, 16.119], [9.05, 3.017, 15.419], [3.858, 5.512, 15.728], [2.466, 5.514, 13.606], [5.875, 1.647, 18.328], [8.518, 6.185, 14.293], [4.175, 0.258, 16.592], [6.054, 6.328, 17.421], [8.346, 6.215, 12.166], [7.571, 0.966, 19.987], [7.673, 0.076, 13.253], [7.89, 1.937, 16.729], [1.573, 4.679, 15.594]]}, "run_times": ["melt and quench of 2 cells with the learned potential PET-MAD, 64 runs (170 atoms): 2,797 to 6,468 s each on 4 vCPUs (AMD EPYC, Intel Xeon).", "r²SCAN relaxation in VASP, 127 runs (170 atoms): 1,144 to 11,300 s each on 16 vCPUs (AMD EPYC, Intel Xeon).", "HSE06 single point in VASP, 4 runs (170 atoms): 1,618 to 2,633 s each on 16 vCPUs (AMD EPYC)."]}